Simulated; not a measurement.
{"formula": "Sr2Au6InAl", "space_group": "C2/m", "property": "orbital make-up of the electronic states", "method": {"name": "r²SCAN, with Löwdin's projections of the states", "program": "our DFT code", "known_error": "In our tests on 61 crystals, our DFT code and VASP agreed within 0.05 eV on a centre and 1 point on a share nine times in ten, but another choice of orbitals often changes a share by 10 to 60% of itself, and typically moves a centre by 0.1 eV, or by 0.3 for an early metal's d and 0.7 for a metal's p."}, "notes": ["Our DFT code projects the states on free atoms' orbitals, made orthogonal by Löwdin's method, and our own script averages over energy, so counts and shares are approximate.", "A shell's centre is the mean energy of the middle 80% of its filled states, over all its element's atoms, and its marks are the means around their 10% and 90% points. Its count includes its share of the bonds, so a formally empty shell has one too.", "Energies are from the Fermi level, and states are counted down to −12 eV, or −17 for In 5s, In 5p and Al 3p. A shell may have gaps between its marks, so its centre is a mean and needn't be a level. Weight in a distant band can pull a mark far out, and the centre too.", "Densities of states are of both spins, and are converged to about 5%, except beside narrow peaks and in dips. Those at the Fermi level are averaged over about 0.1 eV, so beside a steep edge they take in its tail.", "The rest of the states lies in shells that aren't named, such as most elements' outer s, or in no orbital, as between the atoms. Most metals' empty p shells aren't projected on, so their neighbours' counts and shares take in part of that weight.", "The empty d shell of Sr is projected on for the shares, and not for the counts.", "The d shell of Sr is wide enough to take in part of the neighbours' states, so its weight at the Fermi level can be too high.", "These states are calculated without spin–orbit coupling, which would split Au 5d and In 5p."], "values": {"filled_shells": {"Au 5d": {"electrons_per_atom": 9.7, "centre_eV": -4.73, "lower_mark_eV": -6.1, "upper_mark_eV": -3.5}, "In 5s": {"electrons_per_atom": 1.5, "centre_eV": -5.94, "lower_mark_eV": -8.6, "upper_mark_eV": -1.1}, "In 5p": {"electrons_per_atom": 2.7, "centre_eV": -2.96, "lower_mark_eV": -6.5, "upper_mark_eV": -0.3}, "Al 3p": {"electrons_per_atom": 2.6, "centre_eV": -3.45, "lower_mark_eV": -6.9, "upper_mark_eV": -0.4}}, "states_at_the_fermi_level_per_eV_per_atom": 0.41, "mean_states_per_eV_per_atom_in_ranges_from_the_fermi_level": {"−1.5 to 0 eV": 0.33, "−0.3 to 0 eV": 0.41, "0 to 0.3 eV": 0.36, "0 to 1.5 eV": 0.42}, "shares_at_the_fermi_level_percent": {"Sr 4d": 21, "In 5p": 20, "Al 3p": 17, "Au 5d": 14, "In 5s": 1, "the rest": 27}, "states_at_the_fermi_level_per_eV_per_atom_of_its_element": {"Sr 4d": 0.44, "Au 5d": 0.095, "In 5s": 0.058, "In 5p": 0.83, "Al 3p": 0.69}}, "structure": {"cell": {"a": 12.732, "b": 5.684, "c": 8.971, "beta": 131.93}, "sites": [["Sr", "4i", 0.2547, 0, 0.7991], ["Au", "4i", 0.2538, 0, 0.3914], ["Au", "8j", 0.0053, 0.2504, 0.2684], ["In", "2a", 0, 0, 0], ["Al", "2d", 0, 0.5, 0.5]], "relaxed_in": "r²SCAN", "starting_structure": "a calculated one from the Alexandria database"}, "ground_state": {"method": "r²SCAN", "program": "our DFT code", "energy_above_hull_meV_per_atom": 91, "magnetic_order": "none"}, "notes_on_the_results": {"notes": ["Within 1.5 eV of the Fermi level the density of states, per eV and atom and averaged over about 0.1 eV, is highest (0.52) at +1.25 eV. Within 1.5 eV of the Fermi level it is lowest (0.19) at the lower end of that range."]}, "run_times": {"this_property": ["Our DFT code, r²SCAN single point with density of states, 2 runs (10 atoms, 7×7×7 k-mesh, 14×14×14 k-mesh for the density of states): 99 s to 2.4 min each on 16 vCPUs (Intel Xeon).", "Of these, the runs added for the analysis of the shells (methods run: r²SCAN) used 38 vCPU-minutes.", "Of these, the runs added for the analysis of the Fermi level (methods run: r²SCAN) used 26 vCPU-minutes.", "A calculation may also rest on runs that weren't added for it."]}}